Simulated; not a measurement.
{"formula": "MgZrPt2Sb2", "space_group": "I-42d", "property": "Mössbauer parameters", "of": {"nucleus": "121Sb"}, "method": {"name": "r²SCAN", "program": "dft", "known_error": "In our tests its isomer shifts missed 16 measured ones by 0.5 mm/s on average, and its quadrupole couplings missed 83 measured ones of various elements, three of them Sb's, by 10% in the median."}, "notes": ["The parameters are for atoms at rest. Velocities are for the γ ray of 37.13 keV. The coupling is eQVzz, for the ground level's tabulated quadrupole moment Q of −543 mb (Stone, IAEA, INDC(NDS)-0833, 2021).", "The isomer shift is against InSb, from the density at the nucleus by a straight line that is fitted to the measured shifts of 16 sites. In our tests that line put InSb itself at +0.47 mm/s, and not at zero. How well it ranks similar crystals hasn't been tested.", "Spin–orbit coupling is left out, which can move the gradients at and beside Pt and Sb. In our tests it moved some heavy elements' by next to nothing, and Bi's in Bi₂Se₃ by over half.", "The remaining notes are on the crystal's structure and ground state.", "The ground state's two gaps alone don't show whether spin–orbit coupling has inverted the bands.", "With spin–orbit coupling a gap in r²SCAN is usually too narrow, unless the bands are inverted, so it needn't be nearer the real one than the gap without."], "caution": "The crystal's structure or ground state is in some doubt; see the notes after the results.", "values": {"sites": {"Sb": {"isomer_shift_mm_per_s": 1.85, "quadrupole_coupling_mm_per_s": 3.56, "Vzz_1e21_V_per_m2": -8.12, "asymmetry": 0.77, "Vzz_axis": "at right angles to c"}}}, "structure": {"cell": {"a": 6.346, "c": 12.727}, "sites": [["Mg", "4a", 0, 0, 0], ["Zr", "4b", 0, 0, 0.5], ["Pt", "8d", 0.2608, 0.25, 0.125], ["Sb", "8c", 0, 0, 0.245]], "relaxed_in": "r²SCAN", "starting_structure": "a calculated one from the Open Quantum Materials Database"}, "ground_state": {"method": "r²SCAN", "program": "dft", "energy_above_hull_meV_per_atom": 0, "magnetic_order": "none"}, "notes_on_the_results": {"notes": ["By Löwdin's projections, Sb's valence shell holds 1.64 s and 3.88 p electrons, of which the p orbital along the axis of Vzz holds 1.30 electrons, and the two across it 1.29 each on average. These counts move charge from anions to cations, so they compare only between sites with like neighbours, and to about 0.03 electron. In our tests an imbalance of under 0.2 electron followed the gradient poorly. In a few test crystals an s electron was worth about −19 mm/s of shift, and a p electron +1.", "The remaining notes are on the crystal's structure and ground state.", "Without spin–orbit coupling, a narrow gap in r²SCAN of a compound of Sb, Te, Hg or Tl can be too wide as well as too narrow."]}, "run_times": {"this_property": ["r²SCAN single point with electric field gradients (12 atoms, 147 k-points): 19 s on 4 vCPUs (AMD EPYC).", "r²SCAN single point (12 atoms, 147 k-points): 25 s on 4 vCPUs (AMD EPYC).", "Together these used 2.9 vCPU-minutes."]}}